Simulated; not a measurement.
{"formula": "BaSb2F12", "space_group": "P-1", "property": "point defect", "of": {"defect": "O on F's site", "site": ["F", "2i", 0.1253, 0.4637, 0.8501]}, "method": {"name": "r²SCAN+rVV10 supercell at one k-point, searched from several starting structures in PBEsol, relaxed in VASP, given its energies by single points in our DFT code, corrected for its size, and set against HSE06's band edges", "program": "VASP 6.6.1 for the supercells' structures, with our DFT code for their energies, our DFT code for the band edges and the permittivity, and pydefect 0.10.1 for the correction", "known_error": "Twenty-four acceptors' levels were 0.26 eV from measured ones on average, and mostly too deep; formation energies were 0.5 eV off for Schottky and Frenkel pairs, nearly all in halides, and a like calculation of neutral oxygen vacancies was 0.8 eV off. All those tests but the oxygen vacancies' had VASP's energies for the supercells, and not our DFT code's. The cells weren't relaxed again in our DFT code, which would usually change the energies only slightly. A capture's relaxation and emission peak are more sensitive to that."}, "notes": ["The remaining notes are on the crystal's structure and ground state.", "The gap of a halide in r²SCAN+rVV10 is typically 25 to 35% too narrow, by our tests."], "values": {"host_band_gap_eV": 7.38, "stable_charges": [3, 2, 1, 0, -1], "further_charges_may_be_stable": true, "transition_levels": [{"charges": "+3/+2", "above_valence_band_eV": 1.11, "below_conduction_band_eV": 6.28}, {"charges": "+2/+1", "above_valence_band_eV": 1.28, "below_conduction_band_eV": 6.1}, {"charges": "+1/0", "above_valence_band_eV": 1.62, "below_conduction_band_eV": 5.77}, {"charges": "0/-1", "above_valence_band_eV": 4.22, "below_conduction_band_eV": 3.17}], "formation_energy_with_fermi_level_at_valence_band_top_eV": {"+3": null, "+2": null, "+1": null, "0": 2.08, "-1": 6.3}, "formation_energy_with_fermi_level_in_mid_gap_eV": 2.08, "growth_for_these_energies": {"favours_the_defect": "most", "chemical_potentials_from_elements_at_0_K_eV": {"O": -1.1, "F": -2.58}, "in_equilibrium_with": ["O₂ gas at 1000 K and 1 bar", "solid BaSbF₇ (structure by analogy)", "solid SbO₂ from the Materials Project"]}, "unpaired_electrons": {"+3": null, "+2": 1, "+1": null, "0": 1, "-1": 0}, "capture_of_a_carrier": {"charge_before": -1, "captures": "hole", "zero_phonon_line_eV": 4.22, "relaxation_energy_eV": 1.71, "mean_phonon_energy_meV": 43, "huang_rhys_factor": null, "classical_barrier_to_nonradiative_capture_eV": null, "emission_peak_if_radiative_eV": 2.51, "emission_width_at_300_K_eV": 0.77}}, "structure": {"cell": {"a": 4.916, "b": 4.924, "c": 8.864, "alpha": 101.96, "beta": 91.98, "gamma": 96.94}, "sites": [["Ba", "1a", 0, 0, 0], ["Sb", "2i", 0.4023, 0.3105, 0.7181], ["F", "2i", 0.1253, 0.4637, 0.8501], ["F", "2i", 0.1724, 0.9657, 0.7027], ["F", "2i", 0.2405, 0.4017, 0.547], ["F", "2i", 0.3116, 0.8524, 0.3812], ["F", "2i", 0.3781, 0.336, 0.2176], ["F", "2i", 0.4593, 0.7797, 0.092]], "relaxed_in": "r²SCAN+rVV10", "starting_structure": "a calculated one from the Materials Project"}, "ground_state": {"method": "r²SCAN+rVV10", "program": "our DFT code", "energy_above_hull_meV_per_atom": 0, "magnetic_order": "none"}, "notes_on_the_results": {"notes": ["Charges from +3 to −1 were calculated, in a supercell of 60 atoms whose images lie 9.8 Å apart. There, at one mean-value k-point, away from Γ, VASP relaxed 18 defect structures with PBEsol, and then, with r²SCAN+rVV10, the best at each charge that the defect held. A relaxation stops, often at its first step in the second functional, once it is predicted to gain under 4 meV more in the first or 8 meV in the second, and that gain is counted. One that runs out of steps may have up to 50 meV left. The size correction (after Kumagai and Oba) uses a static permittivity of 5.1 to 6.2 by axis. Of three sites it is on the one that is lowest at a charge of −1, by 0.05 and 0.94 eV in PBEsol. Its other charges were started only there, and on another site its levels may differ. Of the six sites that F has, only three were calculated.", "Aligned by the mean electrostatic potential, HSE06's valence-band top lies 1.13 eV below r²SCAN+rVV10's, and its conduction-band bottom 0.51 eV above r²SCAN+rVV10's, whose gap is 5.75 eV with the supercell's settings. These values leave out spin–orbit coupling, which hardly changes the ground state's gap. Unless it is said below, a deep level stays put while those edges move, so its depth changes by that edge's shift.", "The formation energies and levels are from single points in our DFT code with r²SCAN+rVV10, at the same k-point, on the structures that VASP relaxed: the perfect cell's and the defect's at charges of +3, +2, +1, 0 and −1. The elements' energies are our DFT code's too, as the chemical potentials are. The structures, the spins, the orbitals that decide which states count and the relaxation that follows a capture are VASP's. So are r²SCAN's own gap and band edges above, and the energy by which the perfect crystal traps a carrier, which therefore compares only roughly with the energies here.", "At a charge of −1, it has 1 Sb at 1.87 Å and 2 Ba at 2.58 to 2.66 Å, where F had 1 Sb at 1.95 Å and 1 Ba at 2.85 Å. At a charge of 0, with one unpaired electron and 91% of the atoms' spin on one O, it has 1 Sb at 2.01 Å and 2 Ba at 2.84 to 2.90 Å, where F had 1 Sb at 1.95 Å and 2 Ba at 2.85 to 2.89 Å. At a charge of +1, it has 1 F at 1.48 Å, 1 Sb at 2.10 Å and 1 Ba at 2.89 Å, where F had 1 Sb at 1.95 Å and 1 Ba at 2.85 Å, and lies 0.6 Å off the site. At a charge of +2, with one unpaired electron and 69% of the atoms' spin on one O, it has 1 F at 1.36 Å, where F had 1 Sb at 1.95 Å and 1 Ba at 2.85 Å (of which 1 Ba is now 4.89 Å away and 1 Sb is now 2.35 Å away), and lies 2.0 Å off the site, and one Sb atom has moved 0.9 Å away from the defect's site. At a charge of +3, it has 2 F at 1.36 to 1.55 Å, where F had 1 Sb at 1.95 Å and 1 Ba at 2.85 Å (of which 1 Ba is now 4.74 Å away and 1 Sb is now 3.10 Å away), and lies 2.2 Å off the site, and 2 F atoms have moved 1.1 to 1.4 Å off their sites.", "At a charge of −1 the defect can capture a hole from the valence-band top, which frees 4.22 eV. The atoms then move, by 5.1 amu^½ Å in mass-weighted distance, and give 1.71 eV to phonons, so the emission peaks at 2.51 eV. Of that relaxation, 0.58 eV is the correction for the cell's size, mostly for the ions' polarisation beyond it. The motion and its forces are only those within the cell. By the forces that set off that motion, the phonons' mean energy is 43 meV. That makes the band 0.64 eV wide at half its height in the cold, and 0.77 eV at 300 K. The classical barrier to capture and the Huang–Rhys factor are too sensitive to the small forces that were left on the initial structure to be given. Any error in HSE06's gap passes into these energies. Stiff modes rule the phonons' mean energy, so a Huang–Rhys factor made from it would be a lower bound. The hole is taken from its band's edge, though by this method it first traps itself in this crystal, by 1.55 eV, which would lower the zero-phonon line by as much. In our tests in GaN, this method's emission peaks were 0.15 to 0.9 eV too low.", "F₂ and O₂ are taken as no richer than at 1000 K and 1 bar, and all else is at 0 K. With the Fermi level near enough to the valence-band top, or less than 1.08 eV below the conduction-band bottom, its energy may be below zero, and if so it would form until it had pushed the Fermi level back.", "The size correction reaches 2.7 eV, so the energy at a charge of +3 is less sure. The level (+3/+2) lies inside r²SCAN's own valence band, and would leave the gap if it moved with that edge to HSE06's. By this method, the last hole at a charge of +3, +2 and +1 is bound hardly more deeply, if at all, than one that traps itself in the perfect crystal, which gains 1.55 eV with its self-interaction avoided. So it may belong or pass to the host, and those charges may not be stable. The charge +2 is stable by only 0.09 eV, which is within this method's error, so it may not be stable at all. No charge more positive than +3 was calculated, though it may reach one, so a level may be missing, and the formation energy too high. At a charge of +2 and +3 it has moved so far that it is really an interstitial beside a vacancy. Only the nearest neighbours are listed, so longer bonds may be left out. HSE06 often makes so wide a gap too narrow, by a few tenths of an eV or, in the widest, by over 2 eV, so levels may lie further from one edge or both than is given, and one just inside the true gap may be missed. The edges' error also passes into the formation energies of charged states, and of those with a shallow or localised carrier.", "At one or more charges, the potentials at the distant atoms, on which the correction for the supercell's size is aligned, disagree among themselves. So that correction is unusually uncertain there, and the values that it's likeliest to spoil aren't given.", "With two or more holes, this defect may have a lower structure than the search found, since the atoms around it can then bond or move in more ways than were tried. So the values that this is likeliest to change aren't given, and the others are for the structures that were found.", "The remaining notes are on the crystal's structure and ground state.", "The crystal's relaxation began in space group P1 with 15 atoms in the primitive cell, and ended within 0.03 Å of the higher symmetry of space group P-1."]}, "run_times": {"this_property": ["Our DFT code, r²SCAN single point (15 atoms, 48 k-points): 14 s on 4 vCPUs (AMD EPYC).", "Our DFT code, r²SCAN single point (15 atoms, 192 k-points): 14 s on 16 vCPUs (AMD EPYC).", "Our DFT code, r²SCAN single point with band energies, 2 runs (15 atoms): 9 s (96 k-points, bands at 4 k-points) and 17 s (48 k-points, bands at 184 k-points) on 16 vCPUs (AMD EPYC).", "Our DFT code, r²SCAN single point with band energies (15 atoms, 48 k-points, bands at 37 k-points): 22 s on 4 vCPUs (AMD EPYC).", "Our DFT code, HSE06 single point with band energies (15 atoms, 24 k-points, bands at 3 k-points): 69 s on 16 vCPUs (AMD EPYC).", "Our DFT code, r²SCAN DFPT Γ-point phonons, permittivity and Born charges with their ground state (15 atoms, 48 k-points, further k-points of its own for the field's response): 32 s on 16 vCPUs (AMD EPYC).", "pydefect, finite-size charge corrections, 20 runs: 2 to 4 s each on 4 vCPUs, summing to 54 s.", "Our DFT code, r²SCAN+rVV10 single point, 6 runs (60 atoms, 1 k-point): from 20 s (charged cell) to 54 s (spin-polarised) on 4 vCPUs (Intel Xeon), summing to 3.1 min.", "Our DFT code, r²SCAN+rVV10 single point with band energies (15 atoms, 96 k-points, bands at 4 k-points): 45 s on 4 vCPUs (Intel Xeon).", "Its runs, timed or not, include those on the perfect crystal, and any on an element, but not those behind its hull of competing phases."]}}